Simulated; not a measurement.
{"formula": "YInF6", "space_group": "Fm-3m", "property": "point defect", "of": {"defect": "interstitial Y"}, "method": {"name": "r²SCAN supercell at one k-point, searched from several starting structures in PBEsol, corrected for its size, and set against HSE06's band edges", "program": "VASP 6.6.1, with our DFT code for the band edges and the permittivity, and pydefect 0.10.1 for the correction"}, "notes": ["Charges from +3 to −1 were calculated, in a supercell of 48 atoms whose images lie 10.4 Å apart. There, at one mean-value k-point, away from Γ, VASP relaxed nine defect structures with PBEsol, and then, with r²SCAN, the best at each charge that the defect held. A relaxation stops, often at its first step in the second functional, once it is predicted to gain under 4 meV more in the first or 8 meV in the second, and that gain is counted. One that runs out of steps may have up to 50 meV left. The size correction (after Kumagai and Oba) uses a static permittivity of 5.5.", "Only its likeliest places were calculated, so a lower one may have been missed. Only the nearest neighbours are listed, so longer bonds may be left out.", "The remaining notes are on the crystal's structure and ground state.", "The gap of a halide in r²SCAN is typically 25 to 35% too narrow, by our tests."], "caution": "Some of these results are doubtful; see the notes after them.", "values": {"stable_charges": null, "transition_levels": null, "formation_energy_with_fermi_level_at_valence_band_top_eV": null, "formation_energy_with_fermi_level_in_mid_gap_eV": null}, "structure": {"cell": {"a": 8.488}, "sites": [["Y", "4a", 0, 0, 0], ["In", "4b", 0.5, 0.5, 0.5], ["F", "24e", 0.2558, 0, 0]], "relaxed_in": "r²SCAN", "starting_structure": "a calculated one from the Alexandria database"}, "ground_state": {"method": "r²SCAN", "program": "our DFT code", "energy_above_hull_meV_per_atom": 53, "magnetic_order": "none"}, "notes_on_the_results": {"notes": ["The band edges are HSE06's, by our DFT code, 8.3 eV apart. Aligned by the mean electrostatic potential, HSE06's valence-band top lies 1.10 eV below r²SCAN's, and its conduction-band bottom 0.31 eV above r²SCAN's, whose gap is 6.89 eV with the supercell's settings. Unless it is said below, a deep level stays put while those edges move, so its depth changes by that edge's shift.", "The defect's levels aren't settled, since at a charge of 0 and −1 the whole cell rearranged.", "The study goes on without counting those runs of the defect, so none of the numbers below is settled. That leaves no calculated state at a charge of 0 and −1, though one there may be stable. It may lie far lower, so any formation energy below may be far too high, and any charge beyond those that were calculated is a guess. The perfect crystal itself may gain by the distortion that one of the defect's states sets off. As the Fermi level rises through the gap, the defect's charge goes from +3 to +1, then 0. (+3/+1) lies 4.86 eV above the valence-band top and 3.44 eV below the conduction-band bottom. It takes more than one electron at once (negative U), and there the charge +2 lies 0.69 eV higher. (+1/0) isn't settled: at a charge of 0, a state that holds its electron may be missing. It isn't known whether the defect can turn negative.", "At a charge of +3, it has 10 F at 2.38 to 2.52 Å, and 4 F atoms have moved 0.6 to 0.8 Å towards it. At a charge of +1, it has 7 F at 2.13 to 2.57 Å, and 2 F atoms have moved 2.0 to 2.7 Å towards it.", "Formation energy, not settled: −0.67 eV with the Fermi level in mid-gap (−13.11 eV at the valence-band top and 4.65 eV or less at the conduction-band bottom), under the conditions of growth that favour the defect most, with a chemical potential, counted from the element at 0 K, of −6.78 eV for Y, in equilibrium with solid InF₃ from the Materials Project, solid YF₃ from the Materials Project and solid InF₂ from Alexandria. Under the conditions that favour it least, it costs 7.90 eV more. Where the energy is below zero, the defect would form until it had moved the Fermi level. These energies put the crystal 53 meV per atom above its competing phases of other formulas, so it is taken as level with them, which narrows the chemical potentials' range or fixes them.", "At a charge of +2, 0 and −1 at least one starting structure didn't settle, or rearranged the whole cell, and is left out.", "These further numbers aren't settled. States at a charge of 0 and −1 aren't counted, since the whole cell rearranged. If they are counted, then by r²SCAN's own states, at +3, +2, +1, 0 and −1, (+1/−1) lies 1.49 eV below the conduction-band bottom, the metastable (+1/0) lies 1.29 eV below the conduction-band bottom and the uncounted state at a charge of 0 misses being stable by 0.20 eV."], "on_the_method": {"known_error": "This sort of defect wasn't checked systematically, but donors' levels deeper than 0.1 eV were 0.4 eV from measured ones on average, and anion vacancies' 0.6 eV; formation energies were 0.5 eV off for Schottky and Frenkel pairs, nearly all in halides, and a like calculation of neutral oxygen vacancies was 0.8 eV off."}}, "run_times": {"this_property": ["Our DFT code, r²SCAN single point (8 atoms, 4×4×4 k-mesh): 7 s on 4 vCPUs (Intel Xeon).", "Our DFT code, HSE06 single point (8 atoms, 3×3×3 k-mesh): 4 s on 16 vCPUs (AMD EPYC).", "Our DFT code, r²SCAN single point with band energies (8 atoms, 5×5×5 k-mesh, bands at 4 k-points): 8 s on 4 vCPUs (Intel Xeon).", "Our DFT code, r²SCAN DFPT Γ-point phonons, permittivity and Born charges with their ground state (8 atoms, 4×4×4 k-mesh, further k-points of its own for the field's response): 26 s on 4 vCPUs (AMD EPYC).", "pydefect, finite-size charge corrections, 12 runs: 1 to 4 s each on 4 vCPUs, summing to 23 s.", "Its runs, timed or not, include those on the perfect crystal, and any on an element, but not those behind its hull of competing phases."]}}